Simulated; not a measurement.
{"material": "Cu(001) on VN(110) (rock salt structure)", "family": "metal films on conducting carbides and nitrides", "design": {"metal": "Cu(001)", "substrate": "VN(110)"}, "interface": "Cu(001) on VN(110) (rock salt structure)", "metal_structure": "fcc", "model": "A clean film on a clean face, at 0 K. It is strained to a common cell with at least six of its atoms to a layer, and never to a smaller one or a multiple of that, even where the two lattices match, so it usually meets the face at many different sites. The work of adhesion is the work to part them, or twice the metal's surface energy if that is less. The contact angle follows from it by the Young–Dupré equation.", "method": "r²SCAN+rVV10 with PAW at 450 eV, in the DFT code. The learned potential PET-MAD searched for the face's reconstruction and the film's placing, and DFT relaxed the lowest that it found, with the ceramic's lower half held and the film's outer layers rigid. There is no dipole correction. Each material's crystal and surface energy, and an insulator's band edges, were calculated once beforehand, and aren't among this design's timed runs.", "check_against_measurements": {"summary": "The work of adhesion was compared with published wetting, mostly read at second hand (Samsonov 1980, Xiao 1996, Nicholas 1998, Frage 2002, and others). Nearly all is of liquid drops, whose works were divided by 0.78, the median ratio of the liquids' measured tensions to the calculated surface energies. Only six pairs on these crystals were scored, too few for a verdict. Changes between Ag, Cu, Co and Ni on TiN were 0.89 J/m² off, against 1.68 for predicting none. The one change of substrate was 2.7 J/m² off, against a single doubtful angle for Co on ZrN, so the least change is supported only for a change of metal. On TiN and TiC, Ag, Cu, Co and Sn came out 0.5 to 1.2 J/m² too high. Pairs that reacted in the laboratory or were disputed were left out, though some are allowed here, such as Co on TiC. The angle was not scored, and the height is unchecked. Those six are all on the rock salt structure. Two that were found later, Cu on Mo₂C and Ag on Ti₂SnC, were missed by 0.1 and 0.2 J/m². The second was calculated to wet fully, so its value is just twice silver's surface energy. The other structures are unchecked, as are films of Sb, Bi and compounds.", "properties": {"work of adhesion": {"bar": "missed, with an error in a change of 1.30 J/m² where at most 0.45 was allowed, on 4 independent changes where 8 were needed", "least_change_taken_as_resolved": "1.5 J/m²"}}}, "work_of_adhesion_J_per_m2": 2.85, "work_to_part_J_per_m2": 2.85, "work_to_part_before_sides_relax_J_per_m2": 3.07, "work_to_part_by_PET_MAD_J_per_m2": 2.21, "contact_angle_degrees": 66, "metal_surface_energy_J_per_m2": 2.02, "ceramic_surface_energy_mean_of_both_faces_J_per_m2": 2.5, "first_layer_above_highest_ceramic_atom_angstrom": 1.87, "first_layer_to_nearest_ceramic_atom": {"Cu–V": {"least_angstrom": 2.44, "mean_angstrom": 2.61}, "Cu–N": {"least_angstrom": 1.94, "mean_angstrom": 2.38}}, "area_angstrom2": 71.1, "film_principal_strains": [0.0396, -0.0198], "angle_as_laid_between_film_shortest_in_plane_bond_and_face_shortest_repeat_degrees": 25.2, "k_mesh": [5, 2, 1], "structure_relaxed_by_PET_MAD": {"cell_angstrom": [[-5.788, 0.0, 0.0], [-2.894, -12.278, 0.0], [0.0, 0.0, 25.632]], "elements": ["V", "V", "V", "V", "V", "V", "N", "N", "N", "N", "N", "N", "V", "V", "V", "V", "V", "V", "N", "N", "N", "N", "N", "N", "V", "V", "V", "V", "V", "V", "N", "N", "N", "N", "N", "N", "V", "V", "V", "V", "V", "V", "N", "N", "N", "N", "N", "N", "V", "V", "V", "V", "V", "V", "N", "N", "N", "N", "N", "N", "V", "V", "V", "V", "V", "V", "N", "N", "N", "N", "N", "N", "Cu", "Cu", "Cu", "Cu", "Cu", "Cu", "Cu", "Cu", "Cu", "Cu", "Cu", "Cu", "Cu", "Cu", "Cu", "Cu", "Cu", "Cu", "Cu", "Cu", "Cu", "Cu", "Cu", "Cu", "Cu", "Cu", "Cu", "Cu", "Cu", "Cu", "Cu", "Cu", "Cu", "Cu", "Cu", "Cu", "Cu", "Cu", "Cu", "Cu", "Cu", "Cu", "Cu", "Cu"], "positions_angstrom": [[-4.337, -6.138, 5.753], [-4.337, -2.046, 5.753], [-7.231, -6.138, 5.753], [-1.443, -2.046, 5.753], [-4.337, -10.231, 5.753], [-7.231, -10.231, 5.753], [-4.336, -8.184, 5.5], [-4.336, -4.092, 5.5], [-7.23, -8.184, 5.5], [-1.442, -4.092, 5.5], [-4.336, -12.277, 5.5], [-7.23, -12.277, 5.5], [-5.78, -8.189, 6.801], [-5.78, -4.096, 6.801], [-2.886, -8.189, 6.801], [-2.886, -4.096, 6.801], [-2.886, -0.004, 6.801], [-5.78, -0.004, 6.801], [-5.785, -6.142, 6.971], [-5.785, -2.05, 6.971], [-2.891, -6.142, 6.971], [-2.891, -2.05, 6.971], [-5.785, -10.235, 6.971], [-2.891, -10.235, 6.971], [-4.341, -6.139, 8.432], [-4.341, -2.046, 8.432], [-1.447, -6.139, 8.432], [-1.447, -2.046, 8.432], [-4.341, -10.232, 8.432], [-7.235, -10.232, 8.432], [-4.341, -8.185, 8.432], [-4.341, -4.093, 8.432], [-7.235, -8.185, 8.432], [-1.447, -4.093, 8.432], [-1.447, 0.0, 8.432], [-4.341, 0.0, 8.432], [-5.811, -7.982, 9.802], [-5.748, -3.99, 9.871], [-2.883, -8.032, 9.839], [-2.921, -3.921, 9.806], [-2.88, 0.124, 9.815], [-0.001, 0.192, 9.778], [-5.79, -6.034, 9.897], [-5.772, -1.952, 9.89], [-2.899, -6.032, 9.91], [-2.873, -1.95, 9.892], [-5.804, -10.13, 9.888], [-2.916, -10.12, 9.885], [-4.264, -6.068, 11.525], [-4.39, -1.99, 11.469], [-1.547, -6.064, 11.522], [-1.32, -1.984, 11.488], [-4.448, -10.145, 11.47], [-7.21, -10.135, 11.454], [-4.373, -8.1, 11.306], [-4.307, -4.02, 11.344], [-7.263, -8.096, 11.318], [-1.428, -4.011, 11.32], [-1.436, 0.081, 11.278], [-4.328, 0.083, 11.275], [-5.825, -8.03, 12.605], [-5.761, -4.048, 12.634], [-2.938, -8.233, 12.613], [-2.851, -3.847, 12.628], [-5.778, -12.213, 12.55], [-2.882, -12.108, 12.51], [-5.802, -6.046, 12.789], [-5.709, -1.884, 12.884], [-2.903, -6.054, 12.884], [-2.846, -1.907, 12.777], [-5.863, -10.142, 12.832], [-2.95, -10.18, 12.814], [-8.056, -7.422, 14.86], [-5.784, -6.252, 14.738], [-9.179, -5.254, 14.724], [-9.424, -10.792, 14.688], [-6.891, -9.574, 14.609], [-10.385, -8.453, 14.855], [-10.962, -14.137, 14.686], [-8.432, -13.121, 14.783], [-11.908, -11.881, 14.973], [-9.843, -16.335, 14.889], [-13.256, -15.394, 14.791], [-9.835, -6.85, 16.584], [-7.494, -5.758, 16.602], [-5.147, -4.673, 16.571], [-11.126, -10.198, 16.561], [-8.736, -9.116, 16.54], [-6.39, -7.978, 16.55], [-12.546, -13.61, 16.582], [-10.124, -12.47, 16.514], [-7.814, -11.344, 16.557], [-11.509, -15.816, 16.564], [-9.13, -14.699, 16.578], [-8.158, -7.437, 18.352], [-5.79, -6.321, 18.352], [-9.21, -5.204, 18.352], [-9.473, -10.785, 18.352], [-7.105, -9.669, 18.352], [-10.526, -8.553, 18.352], [-10.789, -14.134, 18.352], [-8.421, -13.018, 18.352], [-11.841, -11.902, 18.352], [-9.736, -16.366, 18.352], [-13.156, -15.25, 18.352], [-9.868, -6.879, 20.132], [-7.5, -5.762, 20.132], [-5.132, -4.646, 20.132], [-11.183, -10.227, 20.132], [-8.816, -9.111, 20.132], [-6.448, -7.995, 20.132], [-12.499, -13.576, 20.132], [-10.131, -12.46, 20.132], [-7.763, -11.344, 20.132], [-11.446, -15.808, 20.132], [-9.079, -14.692, 20.132]]}, "structure_relaxed_by_DFT": {"cell_angstrom": [[-5.788, 0.0, 0.0], [-2.894, -12.278, 0.0], [0.0, 0.0, 25.632]], "elements": ["V", "V", "V", "V", "V", "V", "N", "N", "N", "N", "N", "N", "V", "V", "V", "V", "V", "V", "N", "N", "N", "N", "N", "N", "V", "V", "V", "V", "V", "V", "N", "N", "N", "N", "N", "N", "V", "V", "V", "V", "V", "V", "N", "N", "N", "N", "N", "N", "V", "V", "V", "V", "V", "V", "N", "N", "N", "N", "N", "N", "V", "V", "V", "V", "V", "V", "N", "N", "N", "N", "N", "N", "Cu", "Cu", "Cu", "Cu", "Cu", "Cu", "Cu", "Cu", "Cu", "Cu", "Cu", "Cu", "Cu", "Cu", "Cu", "Cu", "Cu", "Cu", "Cu", "Cu", "Cu", "Cu", "Cu", "Cu", "Cu", "Cu", "Cu", "Cu", "Cu", "Cu", "Cu", "Cu", "Cu", "Cu", "Cu", "Cu", "Cu", "Cu", "Cu", "Cu", "Cu", "Cu", "Cu", "Cu"], "positions_angstrom": [[-4.337, -6.138, 5.753], [-4.337, -2.046, 5.753], [-7.231, -6.138, 5.753], [-1.443, -2.046, 5.753], [-4.337, -10.231, 5.753], [-7.231, -10.231, 5.753], [-4.336, -8.184, 5.5], [-4.336, -4.092, 5.5], [-7.23, -8.184, 5.5], [-1.442, -4.092, 5.5], [-4.336, -12.277, 5.5], [-7.23, -12.277, 5.5], [-5.78, -8.189, 6.801], [-5.78, -4.096, 6.801], [-2.886, -8.189, 6.801], [-2.886, -4.096, 6.801], [-2.886, -0.004, 6.801], [-5.78, -0.004, 6.801], [-5.785, -6.142, 6.971], [-5.785, -2.05, 6.971], [-2.891, -6.142, 6.971], [-2.891, -2.05, 6.971], [-5.785, -10.235, 6.971], [-2.891, -10.235, 6.971], [-4.341, -6.139, 8.432], [-4.341, -2.046, 8.432], [-1.447, -6.139, 8.432], [-1.447, -2.046, 8.432], [-4.341, -10.232, 8.432], [-7.235, -10.232, 8.432], [-4.341, -8.185, 8.432], [-4.341, -4.093, 8.432], [-7.235, -8.185, 8.432], [-1.447, -4.093, 8.432], [-1.447, 0.0, 8.432], [-4.341, 0.0, 8.432], [-5.787, -8.034, 9.809], [-5.789, -4.242, 9.83], [-2.904, -8.293, 9.847], [-2.891, -3.963, 9.836], [-2.893, -0.136, 9.802], [0.006, 0.116, 9.804], [-5.789, -6.137, 9.916], [-5.773, -2.056, 9.87], [-2.894, -6.136, 9.869], [-2.875, -2.052, 9.907], [-5.802, -10.221, 9.863], [-2.916, -10.226, 9.891], [-4.225, -6.146, 11.484], [-4.374, -2.056, 11.458], [-1.563, -6.128, 11.486], [-1.311, -2.059, 11.483], [-4.432, -10.225, 11.459], [-7.24, -10.216, 11.43], [-4.372, -8.182, 11.318], [-4.312, -4.098, 11.327], [-7.268, -8.173, 11.315], [-1.42, -4.089, 11.33], [-1.446, -0.002, 11.283], [-4.327, 0.003, 11.279], [-5.822, -8.039, 12.598], [-5.753, -4.269, 12.62], [-2.94, -8.421, 12.609], [-2.85, -3.873, 12.62], [-5.78, -12.414, 12.551], [-2.888, -12.121, 12.52], [-5.792, -6.153, 12.816], [-5.714, -1.963, 12.814], [-2.894, -6.151, 12.845], [-2.843, -2.005, 12.831], [-5.857, -10.249, 12.743], [-2.946, -10.278, 12.873], [-8.024, -7.514, 14.796], [-5.751, -6.33, 14.748], [-9.133, -5.346, 14.66], [-9.391, -10.871, 14.718], [-6.803, -9.659, 14.524], [-10.355, -8.537, 14.823], [-10.951, -14.223, 14.713], [-8.426, -13.234, 14.708], [-11.875, -11.962, 14.932], [-9.819, -16.414, 14.857], [-13.243, -15.502, 14.739], [-9.8, -6.932, 16.539], [-7.476, -5.844, 16.554], [-5.118, -4.752, 16.53], [-11.108, -10.277, 16.526], [-8.706, -9.192, 16.496], [-6.375, -8.066, 16.5], [-12.544, -13.693, 16.536], [-10.094, -12.55, 16.477], [-7.768, -11.422, 16.516], [-11.489, -15.903, 16.521], [-9.099, -14.782, 16.533], [-8.134, -7.518, 18.29], [-5.766, -6.402, 18.29], [-9.186, -5.285, 18.29], [-9.449, -10.866, 18.29], [-7.082, -9.75, 18.29], [-10.502, -8.634, 18.29], [-10.765, -14.215, 18.29], [-8.397, -13.099, 18.29], [-11.817, -11.983, 18.29], [-9.712, -16.448, 18.29], [-13.133, -15.331, 18.29], [-9.844, -6.96, 20.07], [-7.476, -5.844, 20.07], [-5.108, -4.727, 20.07], [-11.159, -10.308, 20.07], [-8.792, -9.192, 20.07], [-6.424, -8.076, 20.07], [-12.475, -13.657, 20.07], [-10.107, -12.541, 20.07], [-7.739, -11.424, 20.07], [-11.422, -15.889, 20.07], [-9.055, -14.773, 20.07]]}, "run_times": ["search of a film's placings with PET-MAD (116 atoms): 124 s on 16 vCPUs (AMD EPYC).", "r²SCAN+rVV10 relaxation of a slab, 5 runs (44 to 116 atoms): 33 to 1,375 s each on 16 vCPUs (AMD EPYC, Intel Xeon)."]}